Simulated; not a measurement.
{"formula": "TlSrFe2Br8", "space_group": "P1", "property": "Bader charges", "method": {"name": "r²SCAN+U+rVV10 (U = 2.5 eV on Fe), with Bader's analysis of the density", "program": "our DFT code", "known_error": "In our tests on over 100 crystals, our DFT code's and VASP's mean charges of an element differed by 0.01 e in the median, and by about 0.3 e at most, in perchlorates, where our DFT code's match a calculation with all the electrons."}, "notes": ["Sites are numbered by element in the order of the structure's list, and are given only where an element's atoms differ by 0.05 e or more.", "A Bader charge is not an oxidation state: in a salt it's usually smaller, and in an alloy it also counts how the atoms share the space.", "Our own script averages the atoms' charges, and gives any maximum of the density on a bond between two like atoms of a non-metal or metalloid to those atoms.", "The values leave out spin–orbit coupling.", "The remaining notes are on the crystal's structure and ground state.", "In our tests on five chlorides and bromides, the gap in r²SCAN with a U was up to 1.5 eV too narrow.", "r²SCAN+U+rVV10 can choose the wrong magnetic order, or give one to a crystal that really has none.", "With a U, an order of the d orbitals can distort a crystal far more than it really does."], "caution": "The crystal's structure or ground state is in some doubt; see the notes after the results.", "values": {"mean_charges_e": {"Tl": 0.73, "Sr": 1.6, "Fe": 1.31, "Br": -0.62}, "charges_of_unlike_sites_e": {"Fe1": 1.43, "Fe2": 1.19, "Br1": -0.59, "Br2": -0.48, "Br3": -0.7, "Br4": -0.59, "Br5": -0.63, "Br6": -0.69, "Br7": -0.59, "Br8": -0.69}, "mean_basin_volumes_Å3": {"Tl": 34.5, "Sr": 19.9, "Fe": 13.4, "Br": 39.3}}, "structure": {"cell": {"a": 6.625, "b": 6.789, "c": 10.042, "alpha": 89.93, "beta": 89.09, "gamma": 63.17}, "sites": [["Tl", "1a", 0, 0, 0], ["Sr", "1a", 0.8631, 0.1139, 0.4334], ["Fe", "1a", 0.1559, 0.4702, 0.7086], ["Fe", "1a", 0.596, 0.7385, 0.1705], ["Br", "1a", 0.1674, 0.806, 0.6551], ["Br", "1a", 0.1724, 0.439, 0.9384], ["Br", "1a", 0.2661, 0.0621, 0.2715], ["Br", "1a", 0.4624, 0.1555, 0.6149], ["Br", "1a", 0.5471, 0.8321, 0.9387], ["Br", "1a", 0.5905, 0.3821, 0.2071], ["Br", "1a", 0.8138, 0.4866, 0.6288], ["Br", "1a", 0.9416, 0.7091, 0.2766]], "relaxed_in": "r²SCAN+U+rVV10 (U = 2.5 eV on Fe)", "starting_structure": "a calculated one from the Alexandria database"}, "ground_state": {"method": "r²SCAN+U+rVV10", "program": "our DFT code", "energy_above_hull_meV_per_atom": 85, "magnetic_order": "ferrimagnetic"}, "notes_on_the_results": {"notes": ["The remaining notes are on the crystal's structure and ground state.", "The crystal's relaxation moved far from the starting structure.", "The crystal's relaxation began in space group P-3 with 12 atoms in the primitive cell, and didn't keep that symmetry.", "The crystal's strongest bonds, judged by their lengths, formed layers before its relaxation, and now form a three-dimensional network."]}, "run_times": {"this_property": ["Our DFT code, r²SCAN+U+rVV10 single point with Bader charges (12 atoms, 108 k-points, spin-polarised): 2.0 min on 16 vCPUs (Intel Xeon)."]}}